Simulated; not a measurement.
{"formula": "FeSbSe", "space_group": "P2_1/c", "property": "core-level shift in X-ray photoemission", "of": {"line": "Fe 2p", "reference": "LaFePO, in space group 129"}, "method": {"name": "r²SCAN without spin–orbit coupling, with a core electron taken out of one atom in a supercell of 48 atoms, and the valence electrons relaxed (ΔSCF). Our own script subtracts the reference crystal's result", "program": "VASP 6.6.1, with our DFT code and pydefect 0.10.1 for a charged supercell's images", "known_error": "In our tests on 31 lines of mostly covalent crystals with a gap and no oxygen or halogen, it missed the measured shifts by 0.3 eV on average, usually too high, and by about 0.9 in diamond, AlN and ZnS, while in ionic oxides most shifts were about 1 eV too high."}, "notes": ["The hole leaves the supercell charged. The screening part includes a correction of +0.09 eV for its periodic images, with the electrons' permittivity of 23.0 to 24.2 that our DFT code gives in r²SCAN.", "Counted from the valence band's top, as the known error's measurements of such crystals are too, a shift tells as much of that top as of the atom's charge. Counted from the Fermi level, as most spectra are, the line would lie higher by up to that top's real distance from the conduction band. The top is r²SCAN's, whose error differs between kinds of state, so a small shift between two crystals with unlike tops may be the functional's.", "If the valence band's top is mainly of the p states of Sb, spin–orbit coupling would raise it, and the shift with it, by tenths of an eV.", "A positive shift is a higher binding energy than the reference's. The initial-state part is from the level's depth in the ground state, and the screening part is positive where the hole is screened less well than in the reference. Satellites, vibrations and surfaces are left out.", "The level's depth is from the crystal's own cell, and the screening part from two runs of the supercell with the same settings, with the hole and without. There the hole's atom is a species of its own, and the others may have softer PAW files.", "The reference was calculated at its structure as relaxed in r²SCAN."], "caution": "The crystal's structure or ground state is in some doubt; see the notes after the results.", "structure": {"cell": {"a": 6.205, "b": 6.099, "c": 6.211, "beta": 113.35}, "sites": [["Fe", "4e", 0.2096, 0.0089, 0.202], ["Sb", "4e", 0.3569, 0.638, 0.1248], ["Se", "4e", 0.1461, 0.1376, 0.8278]], "relaxed_in": "r²SCAN", "starting_structure": "a calculated one from the Materials Project"}, "values": {"binding_energy_from_the_valence_band_top_eV": 706.69, "binding_energy_shift_eV": -0.11, "initial_state_part_eV": -0.33, "screening_part_eV": 0.22, "counted_from": "the valence band's top", "reference_counted_from": "the Fermi level"}, "ground_state": {"method": "r²SCAN", "program": "our DFT code", "energy_above_hull_meV_per_atom": 137, "magnetic_order": "none"}, "notes_on_the_results": {"notes": ["The remaining notes are on the crystal's structure and ground state.", "Without spin–orbit coupling, a narrow gap in r²SCAN of a compound of Sb, Te, Hg or Tl can be too wide as well as too narrow."]}, "run_times": {"this_property": ["Our DFT code, r²SCAN DFPT permittivity and Born charges with their ground state (12 atoms, 150 k-points, further k-points of its own for the field's response): 59 s on 16 vCPUs (AMD EPYC).", "pydefect, image-charge correction: 2 s on 4 vCPUs (AMD EPYC).", "Its runs, timed or not, include those on its reference."]}}